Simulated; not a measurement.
{"formula": "Co3Rh", "space_group": "P6_3/mmc", "property": "relaxed structure and formation energy", "method": {"name": "r²SCAN", "program": "dft", "known_error": "On magnetic metals in our tests, it missed measured formation enthalpies by 0.08 eV per atom and volumes by 2% on average. Its competing phases and elements may have used any of our builds. Put on one zero, their energies agreed within 0.13 meV per atom in nine of ten, but about one magnetic run in fifty ended in another state."}, "notes": ["A learned potential took the relaxation's first steps, and DFT finished it. No distortion of lower symmetry was looked for, except any that an order of spins or orbitals brings, so the crystal may be unstable against one.", "The hull is built from a list of measured and predicted phases of these elements, in the same method. Most of those were relaxed by a learned potential and then loosely by DFT, which in a few left the potential's cell as it was.", "In our tests the cohesive energies of 22 transition metals missed by 0.4 eV per atom on average, and a compound carries its elements' errors in proportion.", "The states at the Fermi level are averaged over about 0.1 eV.", "The formation energy is relative to ferromagnetic fcc Co (lower in r²SCAN than its usual form) and fcc Rh.", "r²SCAN puts the magnetic metals Cr, Fe and Co too low in energy beside many of their compounds, so one that has been made can seem unstable, most of all where that element is among its competing phases. In our tests, the formation energies of CoSb, Co₂P, Zr₂Co, HfCo₂, FeGe, FeSi and Cr₃Si lay about 0.1 to 0.2 eV per atom above measured ones, but those of Pt's alloys with Cr or Fe (CrPt₃, FePt, FePt₃ and Fe₃Pt) lay about as far below.", "The calculation leaves out spin–orbit coupling, which is strong on Rh, and can change or remove the moments, and with them the order and any gap.", "r²SCAN can give a metal moments that are too large, or that the real one lacks, and can choose the wrong order."], "values": {"formation_energy_eV_per_atom": 0.004, "energy_above_hull_meV_per_atom": 19, "cohesive_energy_eV_per_atom": 4.9, "band_gap_eV": 0.0, "states_at_fermi_level_per_eV_per_atom": 0.71, "unenhanced_sommerfeld_coefficient_mJ_per_K2_per_mol_of_atoms": 1.68, "density_g_per_cm3": 9.98, "volume_Å3_per_atom": 11.63, "magnetic_order": "ferromagnetic", "kind_of_order_is_decided_in_this_method": true, "net_moment_μB_per_formula_unit": 6.44, "dimensions_of_bonding": 3, "is_polar": false, "nearest_neighbours_Å": {"Co–Co": 2.48, "Co–Rh": 2.55}, "neighbours": {"Co": "8 Co (2 at 2.48, 4 at 2.49 and 2 at 2.65 Å) and 4 Rh (2 at 2.55 and 2 at 2.56 Å) [anticuboctahedron]", "Rh": "12 Co (6 at 2.55 and 6 at 2.56 Å) [anticuboctahedron]"}, "shortest_distances_of_other_pairs_Å": {"Rh–Rh": 3.6}, "lowest_mixture_of_other_formulas": [{"formula": "Co7Rh6", "space_group": "R-3m", "share_of_atoms": 0.542, "formation_energy_eV_per_atom": -0.029, "structure_is_from": "our own calculations"}, {"formula": "Co", "share_of_atoms": 0.458}], "energy_above_that_mixture_meV_per_atom": 19}, "structure": {"cell": {"a": 5.128, "c": 4.087}, "sites": [["Co", "6h", 0.8391, 0.6782, 0.25], ["Rh", "2c", "1/3", "2/3", 0.25]], "relaxed_in": "r²SCAN", "before_relaxation": {"source": "a calculated one from the Open Quantum Materials Database", "space_group": "P6_3/mmc", "cell": {"a": 5.139, "c": 4.099}, "sites": [["Co", "6h", 0.8391, 0.6782, 0.25], ["Rh", "2c", "1/3", "2/3", 0.25]]}}, "notes_on_the_results": {"notes": ["Another structure of this formula, one built by analogy with a form of RhIr₃, in space group Pm-3m, lies 1 meV per atom below the crystal, which counts as a tie, and its volume is about 2% larger.", "The relaxed crystal is itself among the listed phases, one built by analogy with a form of Ni₃Rh."]}, "run_times": {"relaxation_and_ground_state": ["The learned potential PET-OMat, first guess at the structure, which DFT may not use (8 atoms): 11 s on 4 vCPUs (AMD EPYC).", "r²SCAN single point, 12 runs: from 7 s (8 atoms, 441 k-points, light settings) to 33 s (8 atoms, 441 k-points, spin-polarised, light settings) on 4 vCPUs (AMD EPYC), summing to 3.2 min.", "r²SCAN single point, 6 runs (16 atoms, spin-polarised): from 8 s (245 k-points, light settings) to 21 s (448 k-points) on 16 vCPUs (AMD EPYC), summing to 74 s.", "r²SCAN relaxation, 5 runs (spin-polarised): from 13 s (8 atoms, 576 k-points, 8 steps) to 49 s (8 atoms, 1,200 k-points, 4 steps) on 16 vCPUs, summing to 2.3 min.", "r²SCAN single point with band energies (8 atoms, 1,200 k-points, bands at 209 k-points, spin-polarised): 16 s on 16 vCPUs (AMD EPYC).", "Together these used 74 vCPU-minutes."]}}